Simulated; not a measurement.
{"formula": "MgNi2Zn", "space_group": "P4/mmm", "property": "Bader charges", "method": {"name": "r²SCAN, with Bader's analysis of the density", "program": "our DFT code", "known_error": "In our tests on over 100 crystals, our DFT code's and VASP's mean charges of an element differed by 0.01 e in the median, and by about 0.3 e at most, in perchlorates, where our DFT code's match a calculation with all the electrons."}, "notes": ["A Bader charge is not an oxidation state: in a salt it's usually smaller, and in an alloy it also counts how the atoms share the space.", "Our own script averages the atoms' charges, and gives any maximum of the density on a bond between two like atoms of a non-metal or metalloid to those atoms.", "Electrons between the atoms, as in an electride, count as an atom's unless the density has a maximum there."], "structure": {"cell": {"a": 3.903, "c": 3.255}, "sites": [["Mg", "1a", 0, 0, 0], ["Ni", "2e", 0, 0.5, 0.5], ["Zn", "1c", 0.5, 0.5, 0]], "relaxed_in": "r²SCAN", "starting_structure": "a calculated one from the Alexandria database"}, "values": {"mean_charges_e": {"Mg": 1.58, "Ni": -0.74, "Zn": -0.1}, "mean_basin_volumes_Å3": {"Mg": 4.9, "Ni": 15.6, "Zn": 13.5}}, "ground_state": {"method": "r²SCAN", "program": "our DFT code", "energy_above_hull_meV_per_atom": 44, "magnetic_order": "none"}, "run_times": {"this_property": ["Our DFT code, r²SCAN single point with Bader charges (4 atoms, 4,032 k-points): 25 s on 4 vCPUs (Intel Xeon)."]}}